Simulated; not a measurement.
{"formula": "CoPt2", "space_group": "I4/mmm", "property": "surface energy and work function", "of": {"face": "(1 0 1)", "termination": "half a plane of Co, with Pt at 0.90 Å beneath it as cut"}, "method": {"name": "r²SCAN on a slab", "program": "dft", "known_error": "In our r²SCAN tests on four faces of Fe and Ni, work functions were 0.25 to 1.0 eV too low, and Fe's mean surface energy matched measurement; other magnets' are untested."}, "notes": ["The slab was started in the crystal's magnetic order, and no other was tried at the face.", "The surface stress is rough: in our test on one face of a metal, it went from 0.8 to 1.9 N/m with the mesh and the thickness.", "The moments are sizes, for each element's outermost atoms, however deep those lie. Each is within a sphere whose radius is about 0.4 of its atom's shortest bond, so a change in that bond at the face changes the value by that alone.", "The cut leaves half of one plane on each side, and a face that ends in a whole plane can have very different values.", "The slab is bare and stoichiometric. A learned potential (PET-OMat) chose its cut and starting positions, from which r²SCAN relaxed it. A reconstruction may have been missed, and no other thickness was tried.", "The values leave out spin–orbit coupling.", "The remaining notes are on the crystal's structure and ground state.", "r²SCAN can give a metal moments that are too large, or that the real one lacks, and can choose the wrong order."], "structure": {"cell": {"a": 2.712, "c": 11.438}, "sites": [["Co", "2a", 0, 0, 0], ["Pt", "4e", 0, 0, 0.3426]], "relaxed_in": "r²SCAN", "starting_structure": "a calculated one from the Alexandria database", "slab": {"atoms": 24, "thickness_A": 10.6, "surface_cell": {"a": 2.71, "b": 11.76, "gamma": 90.0}}}, "values": {"surface_energy_J_per_m2": 2.09, "work_function_eV": 4.86, "tensile_surface_stress_averaged_over_directions_N_per_m": 1.8, "outer_atoms_move_out_from_slab_middle_A": {"Co": -0.32}, "moment_within_spheres_of_topmost_atoms_μB": {"Co": 2.24, "Pt": 0.33}, "their_moment_within_spheres_in_the_crystal_μB": {"Co": 2.26, "Pt": 0.31}}, "ground_state": {"method": "r²SCAN", "program": "dft", "energy_above_hull_meV_per_atom": 0, "magnetic_order": "ferromagnetic"}, "notes_on_the_results": {"notes": ["The cut breaks 25.1 Co–Pt (2.63 Å), 25.1 Pt–Pt (2.71 to 2.86 Å) and 6.3 Co–Co (2.71 Å) bonds per nm², for the two new faces together.", "Another cut of this face gives 2.08 J/m², as the mean of its two sides."]}, "run_times": {"this_property": ["The learned potential PET-OMat, first guess at the structure, which DFT may not use (3 atoms): 8 s on 4 vCPUs (AMD EPYC).", "The learned potential PET-OMat, screening and relaxations of candidate slabs, 3 runs (at most 96 atoms): from 19 s (1 face) to 2.2 min (13 faces) on 16 vCPUs (AMD EPYC), summing to 3.1 min.", "r²SCAN relaxation in a fixed cell, 4 runs (spin-polarised, cell with vacuum): from 14 s (9 atoms, 196 k-points, 5 steps) to 2.8 min (24 atoms, 56 k-points, 8 steps) on 16 vCPUs (AMD EPYC), summing to 5.7 min.", "r²SCAN single point, 4 runs (spin-polarised): from 41 s (6 atoms, 2,500 k-points) to 1.7 min (24 atoms, 100 k-points, cell with vacuum) on 16 vCPUs (AMD EPYC), summing to 5.3 min.", "r²SCAN single point, 4 runs (spin-polarised): from 48 s (9 atoms, 400 k-points, cell with vacuum) to 2.0 min (3 atoms, 4,800 k-points) on 4 vCPUs (AMD EPYC), summing to 5.7 min.", "Together these used 4.2 vCPU-hours.", "These runs were for 4 cuts of its faces together."]}}